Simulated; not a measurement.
{"material": "amorphous Tm₀.₆B₀.₄O₁.₅ on Si", "family": "amorphous insulators on silicon, germanium and other cubic channels", "design": {"channel": "Si", "host": "Tm", "guest": "B", "share": 0.4, "nitrogen": 0}, "what": "one periodic stack of amorphous Tm₀.₆B₀.₄O₁.₅ and Si(001), with two interfaces", "formula": "Tm29B19O88Si88", "method": "A stack is periodic, with two abrupt interfaces on Si(001), and has no native oxide, interlayer, hydrogen or fixed charge. The insulator has just enough extra anions to take the electrons of the faces' cut bonds. The insulator was melted and quenched between the faces by the learned potential PET-MAD, with every mass set to 25 u, under restraints that keep the channel whole, its back bonds free of anions, the anions apart and the film unpolarised. Then r²SCAN relaxed it for up to about eight steps at one k-point, with the channel's inner planes held, and lined up the two sides by the potentials at their atoms. The insulator's edges are medians over 6 cells of the glass alone, which PET-MAD quenched and r²SCAN relaxed. They are from PBE0 with 1/ε∞ of exact exchange, in one snapshot of PET-MAD's zero-point and 300 K vibrations. The channel's edges are HSE06's at r²SCAN's lattice, with the valence edge raised as spin–orbit coupling raises r²SCAN's. The code is our DFT code, but for the channel's lattice and spin–orbit shift and the glass's ε∞, which are VASP's.", "check_against_measurements": {"summary": "This method failed its check, against internal photoemission from one group on 12 channels and photoemission from seven groups on silicon. Between channels, a change in the insulator's conduction edge over the channel's valence edge was 0.68 eV off (root mean square), where 0.5 was allowed and predicting no change gives 0.70. A change of insulator was 0.69 eV off for electrons, against 0.64, and 0.87 for holes, against 0.92. Without silica, both were about twice as far off as predicting no change. Against internal photoemission, the conduction edges of insulators other than silica lay 0.5 eV too low on silicon, on average, and 0.5 eV too high on germanium. Barriers for holes were 0.7 eV too high on average, and Al₂O₃'s and HfO₂'s on silicon 0.9 to 2.3 eV too high. Nine of the alloy channels weren't compared, SiGe among them. The channel's gap, which the barrier for electrons subtracts, is unchecked, as are the density, the permittivity and the bonds.", "properties": {}}, "known_limit": "Where our DFT code holds a lanthanide's 4f shell in the core, it uses pslibrary's PAW files with an added f projector. That projector was set by agreement with VASP, so a repeat in VASP isn't wholly independent.", "caveats": ["The potential feels no long-range field, and it sets where the ions near the interface end up, and so the interface's dipole. Melting eight pairs again in r²SCAN moved their mean barriers by up to 0.7 eV, and the standard errors leave that out.", "A stack has a gap if r²SCAN gives it over 0.3 eV at its one k-point. The others are averaged in, and the mean is unsound if they are the majority.", "The learned potential treated Tm as Lu. DFT has Tm with its 4f shell in the core, so the edges leave out any 4f levels.", "By our own rule, a cell is partly crystallised if its cations' strongest Bragg peak is over half a perfect crystal's. Glassy ones have 0.15 to 0.4 of it, and some lie between.", "The hybrid's gaps of these glasses can miss those of real films by about 2 eV either way. Silica's is 9.9 eV against a measured 8.9 (Afanas'ev and Stesmans, 2000)."], "this_stack": {"electron_barrier_ev": 2.631, "hole_barrier_ev": 3.083, "r2scan_gap_at_one_k_point_ev": 0.68}, "mean_of_all_stacks": {"electron_barrier_ev": 2.362, "hole_barrier_ev": 3.362, "percent_with_a_gap": 100.0}, "partly_crystallised": false, "strongest_bragg_peak_of_the_cations": 0.188, "mean_atom_of_the_channel_faces": {"bonds_to_insulator_anions": 2.0, "bonds_to_insulator_cations": 0.0, "bonds_along_the_face": 0.0, "share_with_under_four_bonds": 0.062}, "largest_force_left_ev_angstrom": 0.504, "quench_ps": 14.4, "structure_from_learned_potential": {"lattice_angstrom": [[10.88, 0.0, 0.0], [0.0, 10.88, 0.0], [0.0, 0.0, 30.052]], "sites_fractional": [["Si", 0.9658, 0.9783, 0.4529], ["Si", 0.2675, 0.2587, 0.4587], ["Si", 0.9771, 0.4748, 0.4535], ["Si", 0.2727, 0.7732, 0.455], ["Si", 0.4778, 0.9722, 0.4386], ["Si", 0.7542, 0.2805, 0.4557], ["Si", 0.4723, 0.4748, 0.4523], ["Si", 0.7754, 0.7551, 0.4508], ["Si", 0.1239, 0.3651, 0.4113], ["Si", 0.37, 0.1293, 0.4065], ["Si", 0.122, 0.8769, 0.4111], ["Si", 0.3687, 0.6238, 0.4088], ["Si", 0.6215, 0.3801, 0.4063], ["Si", 0.8613, 0.1273, 0.411], ["Si", 0.6332, 0.864, 0.4057], ["Si", 0.8827, 0.6198, 0.4055], ["Si", 0.9964, 0.2453, 0.3644], ["Si", 0.2458, 0.9978, 0.3629], ["Si", 0.0047, 0.7506, 0.3625], ["Si", 0.244, 0.4964, 0.3638], ["Si", 0.5013, 0.2503, 0.3618], ["Si", 0.7487, 0.0014, 0.3622], ["Si", 0.4965, 0.7442, 0.3623], ["Si", 0.7492, 0.5018, 0.3614], ["Si", 0.125, 0.125, 0.3168], ["Si", 0.375, 0.375, 0.3168], ["Si", 0.125, 0.625, 0.3168], ["Si", 0.375, 0.875, 0.3168], ["Si", 0.625, 0.125, 0.3168], ["Si", 0.875, 0.375, 0.3168], ["Si", 0.625, 0.625, 0.3168], ["Si", 0.875, 0.875, 0.3168], ["Si", 0.0, 0.0, 0.2715], ["Si", 0.25, 0.25, 0.2715], ["Si", 0.0, 0.5, 0.2715], ["Si", 0.25, 0.75, 0.2715], ["Si", 0.5, 0.0, 0.2715], ["Si", 0.75, 0.25, 0.2715], ["Si", 0.5, 0.5, 0.2715], ["Si", 0.75, 0.75, 0.2715], ["Si", 0.125, 0.375, 0.2263], ["Si", 0.375, 0.125, 0.2263], ["Si", 0.125, 0.875, 0.2263], ["Si", 0.375, 0.625, 0.2263], ["Si", 0.625, 0.375, 0.2263], ["Si", 0.875, 0.125, 0.2263], ["Si", 0.625, 0.875, 0.2263], ["Si", 0.875, 0.625, 0.2263], ["Si", 0.0, 0.25, 0.181], ["Si", 0.25, 0.0, 0.181], ["Si", 0.0, 0.75, 0.181], ["Si", 0.25, 0.5, 0.181], ["Si", 0.5, 0.25, 0.181], ["Si", 0.75, 0.0, 0.181], ["Si", 0.5, 0.75, 0.181], ["Si", 0.75, 0.5, 0.181], ["Si", 0.125, 0.125, 0.1358], ["Si", 0.375, 0.375, 0.1358], ["Si", 0.125, 0.625, 0.1358], ["Si", 0.375, 0.875, 0.1358], ["Si", 0.625, 0.125, 0.1358], ["Si", 0.875, 0.375, 0.1358], ["Si", 0.625, 0.625, 0.1358], ["Si", 0.875, 0.875, 0.1358], ["Si", 0.9968, 0.0041, 0.0909], ["Si", 0.2461, 0.255, 0.0876], ["Si", 0.9991, 0.4977, 0.0891], ["Si", 0.2544, 0.7452, 0.0916], ["Si", 0.4995, 0.0008, 0.0909], ["Si", 0.7528, 0.2538, 0.0885], ["Si", 0.4994, 0.4981, 0.0884], ["Si", 0.7495, 0.7507, 0.0899], ["Si", 0.1235, 0.3836, 0.039], ["Si", 0.3773, 0.1276, 0.0451], ["Si", 0.1219, 0.8709, 0.0509], ["Si", 0.3743, 0.6242, 0.0426], ["Si", 0.628, 0.3779, 0.0414], ["Si", 0.8832, 0.1318, 0.0424], ["Si", 0.6225, 0.8755, 0.0451], ["Si", 0.8685, 0.6189, 0.0448], ["Si", 0.0046, 0.2551, 0.9908], ["Si", 0.2702, 0.9692, 0.0094], ["Si", 0.0171, 0.7287, 0.0067], ["Si", 0.2294, 0.5318, 0.9929], ["Si", 0.527, 0.2254, 0.9991], ["Si", 0.7359, 0.0181, 0.0035], ["Si", 0.4981, 0.7529, 0.9978], ["Si", 0.7205, 0.533, 0.9938], ["O", 0.7486, 0.518, 0.9413], ["O", 0.4095, 0.0846, 0.6249], ["O", 0.2176, 0.3427, 0.8739], ["O", 0.9298, 0.296, 0.8683], ["Tm", 0.393, 0.8724, 0.6182], ["B", 0.2892, 0.2418, 0.878], ["B", 0.9853, 0.108, 0.799], ["Tm", 0.9085, 0.2506, 0.5977], ["O", 0.802, 0.9558, 0.9578], ["O", 0.4679, 0.5056, 0.5931], ["O", 0.3231, 0.1264, 0.778], ["Tm", 0.7769, 0.2866, 0.8099], ["Tm", 0.123, 0.7786, 0.5641], ["O", 0.6818, 0.2665, 0.5015], ["O", 0.2474, 0.8865, 0.7516], ["O", 0.7941, 0.7729, 0.554], ["Tm", 0.6146, 0.6482, 0.6252], ["B", 0.8834, 0.5674, 0.8303], ["O", 0.9853, 0.9295, 0.5692], ["O", 0.6212, 0.648, 0.9889], ["O", 0.9589, 0.792, 0.9608], ["O", 0.8163, 0.506, 0.6876], ["O", 0.023, 0.0557, 0.7041], ["O", 0.1146, 0.1815, 0.9642], ["O", 0.6399, 0.1551, 0.8253], ["Tm", 0.6475, 0.8708, 0.7052], ["O", 0.8864, 0.4686, 0.7991], ["O", 0.2537, 0.7221, 0.7005], ["O", 0.9451, 0.214, 0.7774], ["O", 0.9523, 0.5574, 0.8674], ["B", 0.2057, 0.1682, 0.787], ["O", 0.3709, 0.3668, 0.4609], ["O", 0.8152, 0.6665, 0.8185], ["O", 0.2831, 0.4968, 0.9457], ["O", 0.4149, 0.4531, 0.8158], ["O", 0.1727, 0.2874, 0.7774], ["O", 0.9745, 0.392, 0.5594], ["O", 0.4441, 0.2977, 0.5718], ["O", 0.2328, 0.7237, 0.8945], ["Tm", 0.0892, 0.9815, 0.6342], ["O", 0.4237, 0.3155, 0.7225], ["O", 0.5767, 0.595, 0.7936], ["B", 0.9528, 0.0234, 0.5414], ["O", 0.5029, 0.9986, 0.73], ["O", 0.1685, 0.5614, 0.8244], ["O", 0.0522, 0.7792, 0.6341], ["O", 0.578, 0.0303, 0.8997], ["Tm", 0.5733, 0.2292, 0.8936], ["O", 0.2942, 0.4777, 0.6937], ["O", 0.0226, 0.5118, 0.6689], ["O", 0.2171, 0.9948, 0.9563], ["O", 0.2659, 0.937, 0.6756], ["O", 0.6044, 0.9906, 0.6234], ["Tm", 0.2648, 0.1742, 0.5753], ["O", 0.7245, 0.3318, 0.6098], ["O", 0.7026, 0.5749, 0.5621], ["O", 0.8805, 0.0243, 0.6485], ["B", 0.9035, 0.0163, 0.6934], ["O", 0.8698, 0.3745, 0.4632], ["O", 0.9169, 0.3174, 0.6731], ["O", 0.1179, 0.6353, 0.9845], ["O", 0.2702, 0.4025, 0.5997], ["O", 0.2339, 0.9543, 0.5824], ["Tm", 0.6599, 0.348, 0.6783], ["O", 0.8705, 0.8653, 0.4656], ["Tm", 0.9163, 0.6978, 0.677], ["O", 0.2856, 0.7042, 0.598], ["Tm", 0.7797, 0.9222, 0.5965], ["B", 0.5361, 0.0901, 0.6347], ["B", 0.7396, 0.6741, 0.5371], ["O", 0.5654, 0.177, 0.6654], ["B", 0.8936, 0.8836, 0.9401], ["O", 0.858, 0.0954, 0.555], ["O", 0.0118, 0.0334, 0.5005], ["O", 0.7507, 0.7807, 0.6462], ["B", 0.0225, 0.4985, 0.5457], ["Tm", 0.0431, 0.7278, 0.8813], ["O", 0.3693, 0.8659, 0.9928], ["Tm", 0.1886, 0.5629, 0.6344], ["Tm", 0.7395, 0.5505, 0.7558], ["O", 0.4928, 0.761, 0.9412], ["O", 0.2459, 0.7256, 0.5052], ["O", 0.7674, 0.7273, 0.7308], ["Tm", 0.3385, 0.8619, 0.9178], ["O", 0.5087, 0.5197, 0.5015], ["O", 0.52, 0.7674, 0.5771], ["O", 0.0522, 0.8024, 0.8197], ["Tm", 0.6218, 0.3878, 0.5526], ["B", 0.9201, 0.4445, 0.6755], ["O", 0.3849, 0.8762, 0.4629], ["O", 0.3954, 0.7118, 0.7817], ["Tm", 0.7727, 0.0195, 0.872], ["B", 0.5583, 0.9229, 0.8777], ["Tm", 0.4083, 0.6477, 0.5446], ["O", 0.9223, 0.3059, 0.9495], ["O", 0.4009, 0.2292, 0.8583], ["B", 0.5273, 0.4977, 0.8331], ["O", 0.7726, 0.1983, 0.9058], ["B", 0.1901, 0.1121, 0.9399], ["B", 0.522, 0.7098, 0.7887], ["O", 0.2478, 0.1364, 0.9011], ["O", 0.0215, 0.5349, 0.5002], ["Tm", 0.425, 0.6156, 0.7137], ["O", 0.4439, 0.899, 0.8592], ["O", 0.2363, 0.2646, 0.6886], ["O", 0.5774, 0.525, 0.6841], ["O", 0.4978, 0.7617, 0.6726], ["Tm", 0.056, 0.2414, 0.7155], ["O", 0.0099, 0.7291, 0.7372], ["O", 0.9187, 0.8945, 0.8964], ["O", 0.5085, 0.5736, 0.872], ["Tm", 0.4129, 0.9317, 0.7865], ["B", 0.3914, 0.4008, 0.5894], ["Tm", 0.486, 0.2822, 0.7922], ["O", 0.0931, 0.1672, 0.6092], ["B", 0.8772, 0.2706, 0.9081], ["Tm", 0.6413, 0.6623, 0.9098], ["O", 0.617, 0.3987, 0.8395], ["Tm", 0.1695, 0.7084, 0.7761], ["O", 0.8273, 0.9644, 0.7235], ["O", 0.2369, 0.2024, 0.5061], ["Tm", 0.0701, 0.3942, 0.8304], ["Tm", 0.3077, 0.5339, 0.8759], ["Tm", 0.3835, 0.1204, 0.699], ["O", 0.1131, 0.0886, 0.8023], ["O", 0.659, 0.8458, 0.8736], ["B", 0.3167, 0.3567, 0.7023], ["O", 0.4795, 0.2756, 0.9524], ["O", 0.7178, 0.6729, 0.4906], ["O", 0.6334, 0.1193, 0.9876], ["O", 0.0752, 0.5837, 0.5732], ["O", 0.5829, 0.8152, 0.78], ["O", 0.6799, 0.3461, 0.7519], ["B", 0.2545, 0.8478, 0.7082], ["O", 0.9003, 0.0281, 0.8157], ["Tm", 0.8891, 0.827, 0.7789]]}, "structure_after_r2scan": {"lattice_angstrom": [[10.88, 0.0, 0.0], [0.0, 10.88, 0.0], [0.0, 0.0, 30.052]], "sites_fractional": [["Si", 0.9672, 0.9772, 0.4526], ["Si", 0.2668, 0.2585, 0.4566], ["Si", 0.9756, 0.4715, 0.4517], ["Si", 0.2685, 0.7721, 0.4546], ["Si", 0.4715, 0.9644, 0.4345], ["Si", 0.753, 0.2789, 0.4547], ["Si", 0.4709, 0.4741, 0.4512], ["Si", 0.7794, 0.755, 0.45], ["Si", 0.1233, 0.3639, 0.4106], ["Si", 0.3713, 0.1301, 0.4054], ["Si", 0.1214, 0.8771, 0.4106], ["Si", 0.3668, 0.6239, 0.4089], ["Si", 0.621, 0.3805, 0.4061], ["Si", 0.8618, 0.1262, 0.4115], ["Si", 0.6357, 0.8629, 0.4055], ["Si", 0.8836, 0.6192, 0.4047], ["Si", 0.9956, 0.2444, 0.3639], ["Si", 0.246, 0.9969, 0.3623], ["Si", 0.0044, 0.7506, 0.3618], ["Si", 0.2436, 0.4957, 0.3634], ["Si", 0.5024, 0.2511, 0.3611], ["Si", 0.7497, 0.0018, 0.3619], ["Si", 0.4948, 0.7439, 0.3622], ["Si", 0.7487, 0.5016, 0.3611], ["Si", 0.125, 0.125, 0.3168], ["Si", 0.375, 0.375, 0.3168], ["Si", 0.125, 0.625, 0.3168], ["Si", 0.375, 0.875, 0.3168], ["Si", 0.625, 0.125, 0.3168], ["Si", 0.875, 0.375, 0.3168], ["Si", 0.625, 0.625, 0.3168], ["Si", 0.875, 0.875, 0.3168], ["Si", 0.0, 0.0, 0.2715], ["Si", 0.25, 0.25, 0.2715], ["Si", 0.0, 0.5, 0.2715], ["Si", 0.25, 0.75, 0.2715], ["Si", 0.5, 0.0, 0.2715], ["Si", 0.75, 0.25, 0.2715], ["Si", 0.5, 0.5, 0.2715], ["Si", 0.75, 0.75, 0.2715], ["Si", 0.125, 0.375, 0.2263], ["Si", 0.375, 0.125, 0.2263], ["Si", 0.125, 0.875, 0.2263], ["Si", 0.375, 0.625, 0.2263], ["Si", 0.625, 0.375, 0.2263], ["Si", 0.875, 0.125, 0.2263], ["Si", 0.625, 0.875, 0.2263], ["Si", 0.875, 0.625, 0.2263], ["Si", 0.0, 0.25, 0.181], ["Si", 0.25, 0.0, 0.181], ["Si", 0.0, 0.75, 0.181], ["Si", 0.25, 0.5, 0.181], ["Si", 0.5, 0.25, 0.181], ["Si", 0.75, 0.0, 0.181], ["Si", 0.5, 0.75, 0.181], ["Si", 0.75, 0.5, 0.181], ["Si", 0.125, 0.125, 0.1358], ["Si", 0.375, 0.375, 0.1358], ["Si", 0.125, 0.625, 0.1358], ["Si", 0.375, 0.875, 0.1358], ["Si", 0.625, 0.125, 0.1358], ["Si", 0.875, 0.375, 0.1358], ["Si", 0.625, 0.625, 0.1358], ["Si", 0.875, 0.875, 0.1358], ["Si", 0.9981, 0.0037, 0.0908], ["Si", 0.2477, 0.2542, 0.0881], ["Si", 0.0034, 0.4939, 0.0908], ["Si", 0.2527, 0.7477, 0.0911], ["Si", 0.5015, 0.9998, 0.0915], ["Si", 0.7517, 0.2545, 0.0897], ["Si", 0.4984, 0.4989, 0.089], ["Si", 0.7518, 0.7493, 0.0912], ["Si", 0.1288, 0.3855, 0.0394], ["Si", 0.3792, 0.1268, 0.046], ["Si", 0.1204, 0.8725, 0.0482], ["Si", 0.3772, 0.628, 0.0432], ["Si", 0.6262, 0.3764, 0.0429], ["Si", 0.8848, 0.1368, 0.0442], ["Si", 0.6284, 0.8758, 0.0465], ["Si", 0.8714, 0.6137, 0.0486], ["Si", 0.0073, 0.2574, 0.9933], ["Si", 0.277, 0.969, 0.0092], ["Si", 0.0137, 0.7214, 0.0081], ["Si", 0.2334, 0.5363, 0.9939], ["Si", 0.5283, 0.2239, 0.0004], ["Si", 0.7406, 0.0213, 0.0063], ["Si", 0.5079, 0.7535, 1.0], ["Si", 0.726, 0.5282, 0.9982], ["O", 0.7599, 0.5136, 0.9463], ["O", 0.4076, 0.0839, 0.6235], ["O", 0.2202, 0.3668, 0.8728], ["O", 0.9352, 0.3112, 0.8681], ["Tm", 0.3888, 0.8721, 0.6183], ["B", 0.2862, 0.2629, 0.8802], ["B", 0.9878, 0.1262, 0.8003], ["Tm", 0.9072, 0.2516, 0.5978], ["O", 0.815, 0.9674, 0.96], ["O", 0.4521, 0.4959, 0.5875], ["O", 0.3251, 0.1523, 0.7793], ["Tm", 0.7736, 0.2912, 0.8098], ["Tm", 0.1206, 0.7843, 0.5649], ["O", 0.6791, 0.2625, 0.5002], ["O", 0.2573, 0.9171, 0.7552], ["O", 0.7632, 0.7769, 0.5573], ["Tm", 0.6304, 0.6703, 0.6204], ["B", 0.8703, 0.5791, 0.8297], ["O", 0.9801, 0.9323, 0.5698], ["O", 0.6294, 0.6459, 0.9922], ["O", 0.9316, 0.7765, 0.9656], ["O", 0.8173, 0.5165, 0.691], ["O", 0.0232, 0.0662, 0.7048], ["O", 0.1139, 0.1664, 0.9729], ["O", 0.6185, 0.1741, 0.8211], ["Tm", 0.6471, 0.8825, 0.7061], ["O", 0.8787, 0.4789, 0.7998], ["O", 0.2726, 0.7434, 0.7093], ["O", 0.9432, 0.2263, 0.7766], ["O", 0.9352, 0.5771, 0.8681], ["B", 0.207, 0.192, 0.7876], ["O", 0.3681, 0.3679, 0.4616], ["O", 0.7974, 0.6739, 0.8161], ["O", 0.2909, 0.506, 0.9466], ["O", 0.4353, 0.4651, 0.8247], ["O", 0.1705, 0.3106, 0.7775], ["O", 0.9694, 0.3956, 0.559], ["O", 0.4431, 0.2868, 0.5667], ["O", 0.2442, 0.7388, 0.8977], ["Tm", 0.089, 0.9886, 0.6362], ["O", 0.4224, 0.3338, 0.7208], ["O", 0.5363, 0.6207, 0.7637], ["B", 0.9531, 0.025, 0.5405], ["O", 0.5058, 0.0172, 0.7307], ["O", 0.1621, 0.5885, 0.8313], ["O", 0.0514, 0.7919, 0.6351], ["O", 0.6116, 0.0387, 0.9018], ["Tm", 0.5776, 0.2311, 0.8934], ["O", 0.2898, 0.4829, 0.6863], ["O", 0.0224, 0.5158, 0.6685], ["O", 0.2417, 0.0056, 0.9552], ["O", 0.2684, 0.949, 0.6772], ["O", 0.6066, 0.0001, 0.6235], ["Tm", 0.2629, 0.1687, 0.5722], ["O", 0.7234, 0.33, 0.6083], ["O", 0.6976, 0.5714, 0.5599], ["O", 0.8782, 0.0433, 0.649], ["B", 0.9023, 0.0314, 0.694], ["O", 0.8677, 0.3735, 0.4633], ["O", 0.9098, 0.3254, 0.6738], ["O", 0.1174, 0.6351, 0.9839], ["O", 0.2617, 0.3826, 0.5924], ["O", 0.2297, 0.9537, 0.5833], ["Tm", 0.6627, 0.3547, 0.6763], ["O", 0.8713, 0.8654, 0.4666], ["Tm", 0.9241, 0.7065, 0.6798], ["O", 0.2799, 0.6984, 0.5987], ["Tm", 0.7805, 0.935, 0.5969], ["B", 0.533, 0.0969, 0.6334], ["B", 0.7299, 0.674, 0.5361], ["O", 0.5577, 0.1888, 0.6629], ["B", 0.9071, 0.887, 0.9464], ["O", 0.8591, 0.1, 0.5527], ["O", 0.0161, 0.0288, 0.5004], ["O", 0.762, 0.7964, 0.6477], ["B", 0.014, 0.5017, 0.5437], ["Tm", 0.0549, 0.7307, 0.8821], ["O", 0.3761, 0.8642, 0.9941], ["Tm", 0.1837, 0.5422, 0.6262], ["Tm", 0.7264, 0.5667, 0.7558], ["O", 0.5148, 0.7699, 0.944], ["O", 0.2404, 0.727, 0.5052], ["O", 0.7732, 0.7413, 0.7308], ["Tm", 0.3616, 0.8699, 0.9192], ["O", 0.5109, 0.5195, 0.5], ["O", 0.5093, 0.7689, 0.5753], ["O", 0.045, 0.8188, 0.823], ["Tm", 0.6178, 0.3852, 0.551], ["B", 0.9174, 0.4525, 0.6767], ["O", 0.3824, 0.8753, 0.4629], ["O", 0.3849, 0.7462, 0.8003], ["Tm", 0.8077, 0.024, 0.8824], ["B", 0.5894, 0.9305, 0.8806], ["Tm", 0.4027, 0.6446, 0.5428], ["O", 0.9385, 0.3097, 0.9489], ["O", 0.3986, 0.2426, 0.862], ["B", 0.5366, 0.4852, 0.8504], ["O", 0.7807, 0.2119, 0.9055], ["B", 0.1943, 0.1206, 0.9427], ["B", 0.5009, 0.7308, 0.7834], ["O", 0.2339, 0.1643, 0.904], ["O", 0.0203, 0.5332, 0.4982], ["Tm", 0.4321, 0.616, 0.7027], ["O", 0.4746, 0.9125, 0.863], ["O", 0.2348, 0.2706, 0.689], ["O", 0.5808, 0.5291, 0.6703], ["O", 0.5069, 0.7739, 0.6691], ["Tm", 0.054, 0.2528, 0.7159], ["O", 0.0174, 0.7508, 0.7392], ["O", 0.9604, 0.9121, 0.907], ["O", 0.5255, 0.5797, 0.8807], ["Tm", 0.4257, 0.9597, 0.7917], ["B", 0.3849, 0.3888, 0.5827], ["Tm", 0.4831, 0.2962, 0.7908], ["O", 0.0922, 0.1694, 0.6076], ["B", 0.8859, 0.2832, 0.908], ["Tm", 0.6665, 0.6674, 0.9157], ["O", 0.6344, 0.4055, 0.8501], ["Tm", 0.1788, 0.7376, 0.7806], ["O", 0.8258, 0.9808, 0.7244], ["O", 0.2347, 0.1969, 0.5031], ["Tm", 0.0669, 0.4165, 0.8309], ["Tm", 0.3149, 0.5545, 0.878], ["Tm", 0.3826, 0.1283, 0.6978], ["O", 0.1156, 0.1103, 0.8031], ["O", 0.6905, 0.8525, 0.8781], ["B", 0.3149, 0.3657, 0.6996], ["O", 0.4819, 0.2714, 0.9531], ["O", 0.7227, 0.6724, 0.4897], ["O", 0.6364, 0.1191, 0.9895], ["O", 0.0614, 0.5903, 0.5714], ["O", 0.5753, 0.8315, 0.7776], ["O", 0.6692, 0.3625, 0.7542], ["B", 0.2664, 0.8688, 0.7131], ["O", 0.9041, 0.0492, 0.82], ["Tm", 0.8866, 0.8398, 0.7794]]}, "definitions": "The barrier for holes is the channel's valence edge less the insulator's, and that for electrons is the insulator's conduction edge less the channel's. By our own rule, the glass's valence edge passes over one filled level for every 20 anions, which in oxides usually puts it 0.2 to 0.7 eV under the highest, and with nitrogen can put it further. Its conduction edge passes over up to as many empty levels that are spread over fewer than ten atoms.", "run_times": ["r²SCAN and HSE06 on the channel's crystal in our DFT code (8 atoms): 26 s on 16 vCPUs (Intel Xeon).", "melt, quench and vibrations of the glass with PET-MAD, 6 runs (110 atoms): 1,004 to 1,323 s each on 4 vCPUs (Intel Xeon).", "r²SCAN relaxation of the glass in our DFT code, 6 runs (110 atoms): 260 to 825 s each on 16 vCPUs (AMD EPYC, Intel Xeon).", "levels of the glass in our DFT code, once with HSE06 and twice with dielectric-dependent PBE0, 6 runs (110 atoms): 285 to 583 s each on 16 vCPUs (AMD EPYC, Intel Xeon).", "melt and quench of the insulator on the channel with PET-MAD, 10 runs (224 atoms): 722 to 1,445 s each on 16 vCPUs (AMD EPYC, Intel Xeon).", "r²SCAN relaxation of the stack in our DFT code, 10 runs (224 atoms): 146 to 671 s each on 16 vCPUs (Intel Xeon)."]}